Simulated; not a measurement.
{"formula": "Cd8Te7Se", "space_group": "F-43m", "property": "point defect", "of": {"defect": "N on Te's site", "site": ["Te", "4a", 0, 0, 0]}, "method": {"name": "HSE06 supercell at one k-point, with the atoms relaxed from where r²SCAN+rVV10 left them after a search in PBEsol, and corrected for its size, with r²SCAN+rVV10's changes of energy in a larger supercell of 128 atoms", "program": "VASP 6.6.1, with our DFT code for the band gap and the permittivities, and pydefect 0.10.1 for the correction", "known_error": "Only two deep acceptors' levels were checked, which were 0.06 and 0.13 eV deeper than measured; those tests had no larger supercell and no relaxation in the hybrid."}, "notes": ["Only the nearest neighbours are listed, so longer bonds may be left out. An element's sites are numbered in the order in which the structure lists them.", "A shallow level's depth isn't the hybrid's own, since the model takes its mass and permittivity from the study in r²SCAN.", "The remaining notes are on the crystal's structure and ground state.", "Without spin–orbit coupling, a narrow gap in r²SCAN+rVV10 of a compound of Sb, Te, Hg or Tl can be too wide as well as too narrow.", "With spin–orbit coupling a gap in r²SCAN+rVV10 is usually too narrow, so it needn't be nearer the real one than the gap without."], "caution": "The crystal's structure or ground state is in some doubt; see the notes after the results.", "values": {"host_band_gap_eV": 1.4, "stable_charges": [0, -1], "transition_levels": [{"charges": "0/-1", "above_valence_band_eV": 0.08, "below_conduction_band_eV": 1.32, "kind": "shallow acceptor"}]}, "structure": {"cell": {"a": 12.931}, "sites": [["Cd", "16e", 0.1254, 0.1254, 0.1254], ["Cd", "16e", 0.6201, 0.6201, 0.6201], ["Te", "4a", 0, 0, 0], ["Te", "24g", 0.5011, 0.25, 0.25], ["Se", "4b", 0.5, 0.5, 0.5]], "relaxed_in": "r²SCAN+rVV10", "starting_structure": "an ordered model of a disordered alloy, made by putting other elements into a structure from the Materials Project or the Crystallography Open Database and relaxing it with the learned potential PET-OMat"}, "ground_state": {"method": "r²SCAN+rVV10", "program": "our DFT code", "energy_above_hull_meV_per_atom": 7, "magnetic_order": "none"}, "notes_on_the_results": {"notes": ["Charges from +3 to −1 were calculated, in a supercell of 64 atoms whose images lie 12.9 Å apart. There, at one mean-value k-point, away from Γ, VASP relaxed 35 defect structures with PBEsol, and then, with r²SCAN+rVV10, the best at each charge that the defect held. A relaxation stops, often at its first step in the second functional, once it is predicted to gain under 4 meV more in the first or 8 meV in the second, and that gain is counted. One that runs out of steps may have up to 50 meV left. The size correction (after Kumagai and Oba) uses a static permittivity of 10.5. Each of two sites of Te had its own search through the charges. The numbers here are for the site Te1, on which the defect costs least in r²SCAN+rVV10, to within 0.05 eV, at a charge of −1.", "VASP then relaxed the perfect cell and six of the defect's structures in HSE06, on the same lattice but without dispersion forces. The perfect cell's atoms hardly moved. The valence-band top is the perfect cell's highest level, moved by r²SCAN's step from its k-point to the true top, and the gap of 1.4 eV is HSE06's by our DFT code. These values leave out spin–orbit coupling, which narrows the ground state's gap by 0.25 eV.", "With r²SCAN+rVV10, VASP also relaxed the states that are stable or nearly so in a larger supercell, of 128 atoms whose images lie 18.3 Å apart, and corrected them likewise. That changed their energies by +0.07 eV at 0 and −0.06 eV at −1. HSE06 wasn't run in that cell, and its energies at those charges are given the same changes.", "As the Fermi level rises through the gap, the defect's charge goes from 0 to −1. (0/−1) is shallow: no deeper state of its hole was found, and a hydrogen-like model with a calculated band mass of 0.61 free-electron masses binds it by roughly 0.076 eV. No positive state was found to be stable in the gap (though the crossing (+1/−1) lies only 0.10 eV inside the valence band).", "Counting from the valence-band top, the study from r²SCAN+rVV10's energies, in the same gap, has (0/−1) shallow, about 0.076 eV from the valence-band top by a hydrogen-like model.", "At a charge of −1, it has 4 Cd at 2.18 Å, where Te had 4 Cd at 2.81 Å.", "At a charge of +1 it can rearrange, but the best such structure that was found misses being stable by 0.27 eV where it comes nearest: it has 1 Te at 2.15 Å and 3 Cd at 2.25 Å, where Te had 4 Cd at 2.81 Å (of which 1 Cd is now 4.83 Å away), and lies 1.4 Å off the site, and one Te atom has moved 1.2 Å towards the defect's site.", "The defect's own relaxation in HSE06 gained 0.05 eV at +3, 0.05 eV at +2, 0.01 eV at +1, 0.01 eV at 0 and 0.00 eV at −1.", "The levels on the other site are only for information, and are from r²SCAN+rVV10's energies in the first supercell, counted from HSE06's valence-band top. On Te2 it costs 0.10 eV more in mid-gap, and has (0/−1) shallow, about 0.076 eV from the valence-band top by a hydrogen-like model.", "These further numbers aren't settled. Another state at a charge of 0 isn't counted, since some of the charge is in a band. If it is counted, then by HSE06's own states, at +3, +2, +1, 0 and −1, (0/−1) lies 0.03 eV inside the valence band. The energy of so spread a hole depends on the cell. At its one k-point, the perfect crystal's highest filled level lies 0.11 eV below the valence-band top, and the hole gains up to 0.06 eV by exchange with itself.", "The remaining notes are on the crystal's structure and ground state.", "The ground state's band edges weren't searched for again with spin–orbit coupling, so its gap with that may be too wide."]}, "run_times": {"this_property": ["Our DFT code, r²SCAN single point, 2 runs (16 atoms): 13 s (16 k-points) and 24 s (4×4×4 k-mesh) on 4 vCPUs (AMD EPYC).", "Our DFT code, r²SCAN single point with band energies, 3 runs (16 atoms): from 15 s (16 k-points, bands at 2 k-points) to 37 s (16 k-points, bands at 22 k-points) on 4 vCPUs (AMD EPYC), summing to 67 s.", "Our DFT code, HSE06 single point with band energies (16 atoms, 3×3×3 k-mesh, bands at 1 k-point): 1.8 min on 16 vCPUs (AMD EPYC).", "Our DFT code, r²SCAN DFPT Γ-point phonons, permittivity and Born charges with their ground state (16 atoms, 4×4×4 k-mesh, 6×6×6 k-mesh for the density and further k-points of its own for the field's response): 3.1 min on 16 vCPUs (AMD EPYC).", "pydefect, finite-size charge corrections, 42 runs: 2 to 4 s each on 4 vCPUs, summing to 1.7 min.", "Its runs, timed or not, include those on the perfect crystal, and the semilocal search for the defect's structures."]}}